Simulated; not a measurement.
{"formula": "Ir2FeAl", "space_group": "P4/mmm", "property": "Mössbauer parameters", "of": {"nucleus": "193Ir"}, "method": {"name": "r²SCAN", "program": "dft", "known_error": "These runs use the DFT code's usual PAW data, as the ground state did."}, "notes": ["The hyperfine field rests on the calculated magnetic order, leaves out its orbital and dipolar parts, which can be as large, and isn't given as a value. It has hardly been tested at this nucleus, and may be several times off.", "Spin–orbit coupling is left out, which can move the gradients at and beside Ir. In our tests it moved some heavy elements' by next to nothing, and Bi's in Bi₂Se₃ by over half.", "The gradients are those of the magnetic state, whose order, uneven filling of the orbitals or slight distortion can give a site a gradient or an asymmetry that the structure's symmetry forbids.", "The remaining notes are on the crystal's structure and ground state.", "r²SCAN can give a metal moments that are too large, or that the real one lacks, and can choose the wrong order."], "structure": {"cell": {"a": 4.261, "c": 2.958}, "sites": [["Ir", "2e", 0, 0.5, 0.5], ["Fe", "1a", 0, 0, 0], ["Al", "1c", 0.5, 0.5, 0]], "relaxed_in": "r²SCAN", "starting_structure": "a calculated one from the Alexandria database"}, "values": {"sites": {"Ir": {"isomer_shift_mm_per_s": -0.29, "quadrupole_splitting_mm_per_s": -0.83, "Vzz_1e21_V_per_m2": -5.19, "asymmetry": 0.52, "Vzz_axis": "along c", "contact_hyperfine_field_T": null}}}, "ground_state": {"method": "r²SCAN", "program": "dft", "energy_above_hull_meV_per_atom": 0, "magnetic_order": "antiferromagnetic"}, "notes_on_the_results": {"notes": ["The parameters are for atoms at rest. Velocities are for the γ ray of 73 keV. The splitting has the sign of eQVzz, for the ground level's tabulated quadrupole moment Q of +751 mb (Stone, IAEA, INDC(NDS)-0833, 2021).", "At Ir the calculation gives a contact hyperfine field of zero.", "By Löwdin's projections in the DFT code, Ir's d orbitals hold 8.17 electrons, and dxy + dx²−y² − (dxz + dyz)/2 − dz² is +0.01, with z along the axis of Vzz. These counts move charge from anions to cations, so they compare only between sites with like neighbours, and to about 0.03 electron. A positive imbalance makes Vzz more positive, but uneven p orbitals, which aren't counted, often outweigh it.", "The isomer shift is against Ir metal, from the density at the nucleus by a straight line that is fitted to the measured shifts of 7 sites. So few sites make the known error itself unsure, and five of them are complex ions, which we calculated in salts of our own choice."]}, "run_times": {"this_property": ["r²SCAN single point with electric field gradients (8 atoms, 3,600 k-points, spin-polarised): 36 s on 16 vCPUs (Intel Xeon).", "r²SCAN single point with electric field gradients on a coarser k-mesh as a check (8 atoms, 1,694 k-points, spin-polarised): 59 s on 4 vCPUs (Intel Xeon).", "r²SCAN single point (8 atoms, 768 k-points, spin-polarised): 54 s on 4 vCPUs (AMD EPYC).", "Together these used 17 vCPU-minutes."]}}